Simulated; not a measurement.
{"material": "amorphous Zr₀.₉La₀.₁O₁.₆₇N₀.₁₉ on GaN", "family": "amorphous insulators on GaN and silicon carbide", "design": {"channel": "GaN", "host": "Zr", "guest": "La", "share": 0.1, "nitrogen": 0.1}, "what": "one cell of amorphous Zr₀.₉La₀.₁O₁.₆₇N₀.₁₉", "formula": "La4Zr31N6O59", "method": "Quenched from the melt with the learned potential PET-MAD, which also gave the vibrations, and relaxed with its cell in r²SCAN (our DFT code). The gap with vibrations is from one snapshot, so its difference from the gap at rest is noisy. A gap is at Γ. It passes over one filled level for every 20 anions, and up to as many empty ones that are spread over fewer than ten atoms. The optical permittivity is from r²SCAN in VASP.", "check_against_measurements": {"summary": "Barriers for holes were compared with 18 photoemission values from three groups, mostly of simple oxides on GaN. A change of insulator within one group's values was 0.63 eV off, against 1.03 eV for predicting no change, but among the metal oxides alone it was hardly better than predicting no change. Barriers for electrons failed the same check (1.6 eV off, no better than no change), and oxynitrides, the interface's own dipole and the other properties are unchecked.", "properties": {"barrier for holes": {"bar": "missed, with an error in a change of 0.63 eV, where 0.5 was allowed and predicting no change gives 1.03", "least_change_taken_as_resolved": "0.65 eV"}}, "failed": {"barrier for electrons": "an error in a change of 1.63 eV, against a bar of 0.50 and 1.60 for predicting no change"}}, "known_limit": "Against 12 measured cases on GaN and SiC, ten of this method's conduction edges were within about 0.8 eV, as often high as low. MgO's was about 3 eV too low, and that of an oxide of Al and Ti 1.5 eV too high. So a change in the barrier for electrons between insulators was no better than predicting none.", "caveats": ["By our own rule, a cell is partly crystallised if its cations' strongest Bragg peak is over half a perfect crystal's. Glassy ones have 0.15 to 0.4 of it, and some lie between.", "The hybrid's gaps of these glasses can miss those of real films by about 2 eV either way. Silica's is 9.9 eV against a measured 8.9 (Afanas'ev and Stesmans, 2000), and MgO's barriers on GaN are 2.3 eV for holes and 0.1 for electrons, against a measured 1.2 and 2.8 (Supardan and colleagues, 2019)."], "quench_ps": 14.4, "partly_crystallised": false, "density_g_cm3": 5.295, "optical_permittivity_zz": 4.617, "gap_ev": {"r2scan": 3.797, "hse06": 4.71, "dielectric_dependent_pbe0": 5.18, "dielectric_dependent_pbe0_with_vibrations": 4.84}, "cations": {"La": {"anions_around": 6.75, "median_bond_angstrom": 2.459}, "Zr": {"anions_around": 6.032, "median_bond_angstrom": 2.119}}, "largest_force_left_ev_angstrom": 0.069, "structure_from_learned_potential": {"lattice_angstrom": [[11.127, 0.0, 0.0], [0.0, 11.127, 0.0], [0.0, 0.0, 11.127]], "sites_fractional": [["Zr", 0.0798, 0.6251, 0.7115], ["O", 0.0618, 0.1103, 0.2381], ["O", 0.3582, 0.8159, 0.4051], ["La", 0.059, 0.9727, 0.899], ["Zr", 0.2331, 0.4175, 0.4836], ["O", 0.3439, 0.3248, 0.3662], ["Zr", 0.5522, 0.3917, 0.5625], ["Zr", 0.6992, 0.9753, 0.8277], ["O", 0.8556, 0.1818, 0.4286], ["O", 0.0973, 0.995, 0.6506], ["Zr", 0.9585, 0.8747, 0.6228], ["N", 0.4978, 0.3261, 0.7462], ["O", 0.1129, 0.2844, 0.0895], ["Zr", 0.3448, 0.4398, 0.7607], ["O", 0.5603, 0.0069, 0.3474], ["O", 0.5115, 0.962, 0.8002], ["O", 0.037, 0.8993, 0.0982], ["Zr", 0.1686, 0.506, 0.9891], ["O", 0.2816, 0.3759, 0.9154], ["O", 0.9017, 0.3427, 0.256], ["Zr", 0.5497, 0.6973, 0.7756], ["Zr", 0.8115, 0.1429, 0.6049], ["O", 0.8487, 0.9757, 0.5203], ["O", 0.7793, 0.3614, 0.815], ["O", 0.3239, 0.0614, 0.6324], ["O", 0.5722, 0.7476, 0.4256], ["N", 0.1362, 0.765, 0.595], ["O", 0.1252, 0.1846, 0.8352], ["Zr", 0.399, 0.962, 0.9508], ["O", 0.1206, 0.804, 0.2953], ["Zr", 0.4775, 0.1358, 0.7081], ["O", 0.673, 0.6093, 0.9149], ["La", 0.7753, 0.9997, 0.3285], ["O", 0.056, 0.5253, 0.1242], ["La", 0.4874, 0.4423, 0.2084], ["Zr", 0.422, 0.6585, 0.4831], ["Zr", 0.9596, 0.329, 0.4281], ["Zr", 0.1816, 0.9578, 0.206], ["O", 0.2569, 0.8949, 0.8279], ["Zr", 0.6859, 0.7158, 0.0991], ["O", 0.338, 0.2544, 0.1412], ["O", 0.2291, 0.0331, 0.0343], ["Zr", 0.9356, 0.2032, 0.1302], ["Zr", 0.8785, 0.4886, 0.1418], ["Zr", 0.1317, 0.1791, 0.6472], ["Zr", 0.806, 0.4508, 0.6546], ["O", 0.3806, 0.4977, 0.5848], ["O", 0.6508, 0.0841, 0.6705], ["O", 0.4662, 0.5473, 0.849], ["O", 0.3884, 0.1354, 0.8812], ["O", 0.2399, 0.3283, 0.6528], ["O", 0.8986, 0.5854, 0.7404], ["O", 0.9203, 0.7387, 0.5057], ["N", 0.5113, 0.6906, 0.1732], ["O", 0.9414, 0.1355, 0.9654], ["O", 0.7055, 0.7879, 0.7428], ["O", 0.2605, 0.592, 0.4071], ["Zr", 0.1967, 0.2506, 0.2607], ["Zr", 0.0849, 0.6747, 0.4273], ["O", 0.2218, 0.584, 0.8101], ["O", 0.9515, 0.6327, 0.2933], ["Zr", 0.452, 0.1564, 0.3611], ["O", 0.4174, 0.7477, 0.6503], ["N", 0.6414, 0.5312, 0.6653], ["O", 0.5802, 0.3473, 0.0272], ["O", 0.5396, 0.5092, 0.4151], ["O", 0.7155, 0.5518, 0.1986], ["O", 0.7205, 0.8154, 0.2439], ["O", 0.872, 0.3504, 0.028], ["O", 0.9852, 0.7879, 0.793], ["O", 0.0432, 0.4419, 0.8691], ["O", 0.7112, 0.3053, 0.5762], ["O", 0.2891, 0.08, 0.3069], ["O", 0.5126, 0.0207, 0.0815], ["O", 0.4616, 0.7773, 0.9276], ["O", 0.3364, 0.8601, 0.1478], ["O", 0.6763, 0.1275, 0.9171], ["O", 0.0885, 0.5222, 0.5599], ["Zr", 0.8289, 0.7054, 0.867], ["Zr", 0.6111, 0.4223, 0.8645], ["O", 0.7361, 0.8499, 0.9647], ["O", 0.1261, 0.2344, 0.47], ["O", 0.7719, 0.1243, 0.1615], ["N", 0.8754, 0.6664, 0.0448], ["Zr", 0.3674, 0.6977, 0.0611], ["O", 0.1752, 0.6949, 0.0265], ["Zr", 0.4894, 0.8444, 0.289], ["Zr", 0.2734, 0.8853, 0.655], ["Zr", 0.9528, 0.2905, 0.8588], ["La", 0.7504, 0.6415, 0.4007], ["N", 0.9543, 0.2581, 0.6609], ["O", 0.1153, 0.4024, 0.3362], ["O", 0.3291, 0.5239, 0.0927], ["O", 0.5628, 0.2432, 0.2547], ["Zr", 0.6147, 0.1688, 0.0787], ["O", 0.8664, 0.0029, 0.7496], ["O", 0.8617, 0.4719, 0.4804], ["Zr", 0.2563, 0.214, 0.9844], ["Zr", 0.0292, 0.7184, 0.1403], ["O", 0.4879, 0.2121, 0.5282]]}, "structure_after_r2scan": {"lattice_angstrom": [[11.153, 0.307, -0.04], [0.307, 11.088, -0.208], [-0.04, -0.208, 11.2]], "sites_fractional": [["Zr", 0.0728, 0.6331, 0.6979], ["O", 0.06, 0.1195, 0.2408], ["O", 0.3555, 0.8171, 0.4372], ["La", 0.0681, 0.9677, 0.8941], ["Zr", 0.2304, 0.4104, 0.4879], ["O", 0.3388, 0.3242, 0.3595], ["Zr", 0.5519, 0.3878, 0.5654], ["Zr", 0.7016, 0.9716, 0.8183], ["O", 0.8561, 0.1802, 0.4288], ["O", 0.0986, 0.9977, 0.6418], ["Zr", 0.9613, 0.8796, 0.6171], ["N", 0.5038, 0.3256, 0.7489], ["O", 0.1049, 0.2765, 0.0861], ["Zr", 0.3457, 0.4399, 0.7643], ["O", 0.5418, 0.9962, 0.3589], ["O", 0.5162, 0.9626, 0.7866], ["O", 0.0383, 0.9094, 0.0962], ["Zr", 0.1718, 0.5204, 0.9843], ["O", 0.2809, 0.3777, 0.9149], ["O", 0.9006, 0.3443, 0.2557], ["Zr", 0.5554, 0.6889, 0.7751], ["Zr", 0.8162, 0.1428, 0.6056], ["O", 0.8485, 0.9708, 0.509], ["O", 0.7781, 0.3627, 0.8179], ["O", 0.3224, 0.065, 0.6229], ["O", 0.5689, 0.7271, 0.4311], ["N", 0.1415, 0.7674, 0.5877], ["O", 0.125, 0.1835, 0.8333], ["Zr", 0.4028, 0.964, 0.9322], ["O", 0.1198, 0.8139, 0.2965], ["Zr", 0.4777, 0.137, 0.7019], ["O", 0.6787, 0.6082, 0.9167], ["La", 0.7482, 0.0169, 0.329], ["O", 0.0714, 0.5384, 0.1307], ["La", 0.4738, 0.4373, 0.2127], ["Zr", 0.4203, 0.6465, 0.4922], ["Zr", 0.9583, 0.3231, 0.4269], ["Zr", 0.1804, 0.9618, 0.2041], ["O", 0.2652, 0.9018, 0.8108], ["Zr", 0.6879, 0.7172, 0.1021], ["O", 0.3346, 0.2619, 0.1343], ["O", 0.2369, 0.0308, 0.0304], ["Zr", 0.9286, 0.198, 0.1294], ["Zr", 0.8978, 0.4912, 0.1418], ["Zr", 0.1389, 0.1778, 0.6472], ["Zr", 0.8054, 0.4471, 0.66], ["O", 0.3755, 0.492, 0.5897], ["O", 0.6541, 0.0844, 0.6648], ["O", 0.4645, 0.5486, 0.8567], ["O", 0.3848, 0.1394, 0.87], ["O", 0.2447, 0.3257, 0.6568], ["O", 0.9039, 0.5764, 0.7425], ["O", 0.9292, 0.7228, 0.5259], ["N", 0.5161, 0.6833, 0.1734], ["O", 0.9425, 0.1332, 0.9612], ["O", 0.7057, 0.7822, 0.745], ["O", 0.2661, 0.5849, 0.4041], ["Zr", 0.1919, 0.2549, 0.2509], ["Zr", 0.0973, 0.6782, 0.4216], ["O", 0.2072, 0.5807, 0.8043], ["O", 0.9566, 0.6484, 0.2961], ["Zr", 0.4427, 0.1565, 0.3597], ["O", 0.4186, 0.7386, 0.6577], ["N", 0.6349, 0.5333, 0.6673], ["O", 0.5762, 0.3474, 0.0327], ["O", 0.5301, 0.4928, 0.4173], ["O", 0.7374, 0.564, 0.2009], ["O", 0.704, 0.823, 0.2503], ["O", 0.8653, 0.3494, 0.0328], ["O", 0.9806, 0.7885, 0.7876], ["O", 0.0371, 0.4386, 0.8955], ["O", 0.7125, 0.303, 0.5796], ["O", 0.2852, 0.0867, 0.2997], ["O", 0.5074, 0.0248, 0.0692], ["O", 0.4664, 0.782, 0.9322], ["O", 0.3375, 0.8534, 0.1755], ["O", 0.6727, 0.1259, 0.9112], ["O", 0.0912, 0.5245, 0.5499], ["Zr", 0.8315, 0.7039, 0.8702], ["Zr", 0.6105, 0.4199, 0.8751], ["O", 0.7381, 0.8532, 0.9621], ["O", 0.1282, 0.241, 0.4762], ["O", 0.7707, 0.118, 0.1538], ["N", 0.8808, 0.6711, 0.047], ["Zr", 0.3735, 0.703, 0.063], ["O", 0.1766, 0.7084, 0.0248], ["Zr", 0.4862, 0.8309, 0.306], ["Zr", 0.2803, 0.8847, 0.6337], ["Zr", 0.9534, 0.2908, 0.8663], ["La", 0.7655, 0.6469, 0.405], ["N", 0.9523, 0.2605, 0.6631], ["O", 0.1096, 0.4012, 0.3378], ["O", 0.331, 0.5324, 0.0896], ["O", 0.5619, 0.2256, 0.2568], ["Zr", 0.6093, 0.1649, 0.0728], ["O", 0.8678, 0.0037, 0.7425], ["O", 0.857, 0.467, 0.4864], ["Zr", 0.252, 0.216, 0.979], ["Zr", 0.0299, 0.73, 0.1423], ["O", 0.4848, 0.214, 0.5267]]}, "run_times": ["r²SCAN and HSE06 on the channel's crystal in our DFT code (4 atoms): 11 s on 16 vCPUs (Intel Xeon).", "melt, quench and vibrations of the glass with PET-MAD, 6 runs (100 atoms): 1,982 to 2,131 s each on 4 vCPUs (AMD EPYC).", "r²SCAN relaxation of the glass in our DFT code, 6 runs (100 atoms): 198 to 574 s each on 16 vCPUs (AMD EPYC, Intel Xeon).", "levels of the glass in our DFT code, once with HSE06 and twice with dielectric-dependent PBE0, 6 runs (100 atoms): 245 to 696 s each on 16 vCPUs (AMD EPYC, Intel Xeon).", "melt and quench of the insulator on the channel with PET-MAD, 10 runs (282 atoms): 666 to 2,297 s each on 16 vCPUs (AMD EPYC, Intel Xeon).", "r²SCAN relaxation of the stack in our DFT code, 10 runs (372 atoms): 451 to 1,053 s each on 16 vCPUs (AMD EPYC, Intel Xeon)."]}